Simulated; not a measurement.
{"formula": "Fe2RuSi", "space_group": "Pmmm", "property": "Bader charges", "method": {"name": "r²SCAN, with Bader's analysis of the density", "program": "our DFT code", "known_error": "In our tests on over 100 crystals, our DFT code's and VASP's mean charges of an element differed by 0.01 e in the median, and by about 0.3 e at most, in perchlorates, where our DFT code's match a calculation with all the electrons."}, "notes": ["Sites are numbered by element in the order of the structure's list, and are given only where an element's atoms differ by 0.05 e or more.", "A Bader charge is not an oxidation state: in a salt it's usually smaller, and in an alloy it also counts how the atoms share the space.", "Our own script averages the atoms' charges, and gives any maximum of the density on a bond between two like atoms of a non-metal or metalloid to those atoms.", "Electrons between the atoms, as in an electride, count as an atom's unless the density has a maximum there.", "The remaining notes are on the crystal's structure and ground state.", "r²SCAN puts the magnetic metals Cr, Fe and Co too low in energy beside many of their compounds, so one that has been made can seem unstable, most of all where that element is among its competing phases.", "r²SCAN can give a metal moments that are too large, or that the real one lacks, and can choose the wrong order."], "caution": "The crystal's structure or ground state is in some doubt; see the notes after the results.", "values": {"mean_charges_e": {"Fe": 0.26, "Ru": -0.84, "Si": 0.32}, "charges_of_unlike_sites_e": {"Fe1": 0.43, "Fe2": 0.09}, "mean_basin_volumes_Å3": {"Fe": 10.6, "Ru": 15.8, "Si": 11.4}}, "structure": {"cell": {"a": 2.926, "b": 3.965, "c": 4.169}, "sites": [["Fe", "1a", 0, 0, 0], ["Fe", "1f", 0.5, 0.5, 0], ["Ru", "1d", 0.5, 0, 0.5], ["Si", "1g", 0, 0.5, 0.5]], "relaxed_in": "r²SCAN", "starting_structure": "a calculated one from the Alexandria database"}, "ground_state": {"method": "r²SCAN", "program": "our DFT code", "energy_above_hull_meV_per_atom": 72, "magnetic_order": "antiferromagnetic"}, "notes_on_the_results": {"notes": ["The remaining notes are on the crystal's structure and ground state.", "Another structure of this formula, one built by analogy in space group F-43m, lies 39 meV per atom below the crystal."]}, "run_times": {"this_property": ["Our DFT code, r²SCAN single point with Bader charges (8 atoms, 864 k-points, spin-polarised): 18 s on 16 vCPUs (Intel Xeon)."]}}